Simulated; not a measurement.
{"formula": "RbZnNpTe3", "space_group": "Cmcm", "property": "Bader charges", "method": {"name": "r²SCAN+rVV10, with Bader's analysis of the density", "program": "our DFT code", "known_error": "In our tests on over 100 crystals, our DFT code's and VASP's mean charges of an element differed by 0.01 e in the median, and by about 0.3 e at most, in perchlorates, where our DFT code's match a calculation with all the electrons."}, "notes": ["A Bader charge is not an oxidation state: in a salt it's usually smaller, and in an alloy it also counts how the atoms share the space.", "Our own script averages the atoms' charges, and gives any maximum of the density on a bond between two like atoms of a non-metal or metalloid to those atoms.", "The values leave out spin–orbit coupling.", "The remaining notes are on the crystal's structure and ground state.", "A partly filled 5f shell has several states in r²SCAN, and a calculation can end in one that is up to 0.1 eV per atom above the lowest, with another gap and another ranking of the magnetic orders.", "The ground state's moments on neptunium are the spins alone, without the orbital moments that spin–orbit coupling brings. The real moments on neptunium, and their order, may be quite different, or they may vanish.", "The ground state's two gaps alone don't show whether spin–orbit coupling has inverted the bands.", "With moments on an open 5f shell, the gap in r²SCAN+rVV10 was typically one to two thirds of HSE06's in our tests, both without spin–orbit coupling, which may narrow them.", "With spin–orbit coupling a gap in r²SCAN+rVV10 is usually too narrow, unless the bands are inverted, so it needn't be nearer the real one than the gap without.", "r²SCAN+rVV10 can choose the wrong magnetic order, or give one to a crystal that really has none."], "caution": "The crystal's structure or ground state is in some doubt; see the notes after the results.", "structure": {"cell": {"a": 4.466, "b": 15.872, "c": 11.874}, "sites": [["Rb", "4c", 0, 0.2539, 0.25], ["Zn", "4c", 0, 0.5397, 0.25], ["Np", "4a", 0, 0, 0], ["Te", "4c", 0, 0.9357, 0.25], ["Te", "8f", 0, 0.3687, 0.5649]], "relaxed_in": "r²SCAN+rVV10", "starting_structure": "a calculated one from the Alexandria database"}, "values": {"mean_charges_e": {"Rb": 0.8, "Zn": 0.52, "Np": 1.66, "Te": -0.99}, "mean_basin_volumes_Å3": {"Rb": 29.3, "Zn": 16.8, "Np": 23.3, "Te": 47.0}}, "ground_state": {"method": "r²SCAN+rVV10", "program": "our DFT code", "energy_above_hull_meV_per_atom": 4, "magnetic_order": "ferromagnetic", "kind_of_order_is_decided_in_this_method": false}, "notes_on_the_results": {"notes": ["The remaining notes are on the crystal's structure and ground state.", "The magnetic order is undecided, since the lowest states are too close to rank with confidence.", "The gap depends on the order: in r²SCAN+rVV10 and on the same k-points, another state, with opposed spins and no net moment, has a gap that is 0.06 eV wider."]}, "run_times": {"this_property": ["Our DFT code, r²SCAN+rVV10 single point with Bader charges (12 atoms, 120 k-points, spin-polarised): 89 s on 16 vCPUs (Intel Xeon)."]}}